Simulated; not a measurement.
{"material": "amorphous Si₇₉Y₁₆La₅ oxynitride with 10% N", "family": "silicate, aluminate and oxynitride glasses", "design": {"Al": 0, "Mg": 0, "Sr": 0, "La": 5, "Y": 16, "Sc": 0, "Ta": 0, "Ti": 0, "nitrogen": 10}, "nominal_atomic_percent": {"Si": 28.17, "Y": 5.71, "La": 1.78, "O": 57.91, "N": 6.43}, "method": "A learned potential (a NEP fitted to r²SCAN) cooled 16 melts of about 401 atoms from 4052 K at 7 K/ps in LAMMPS. Anions were kept from pairing in the melts, and any percentage of N in the name is of the anions. The densities and neighbours are the potential's, at 300 K, over the 16 that stayed amorphous. The mean coordination counts the anions around a cation, which lie within 3.2 Å of La, 2.1 Å of Si and 3 Å of Y, or 0.1 Å more for nitrogen. The neighbours are counted in the same way. The rest are means over small cells, which the potential quenched faster. r²SCAN in the DFT code relaxed the atoms without spin, in a cell whose volume the potential had set, and HSE06 was run on the result. A gap lies between a cell's highest filled and lowest empty levels at Γ, so tail and defect states count. The formation energy is from the elements' crystals and O₂ and N₂ molecules, with no correction. The quench is many orders of magnitude faster than any real melt's, and the glass has no hydrogen or pores, so a deposited film may be denser or lighter. This composition may crystallise, unmix or lose nitrogen when it is really melted.", "check_against_measurements": {"summary": "This method's density was compared with 56 measurements on bulk silicate, aluminate and oxynitride glasses, of which 23 were new after the potential's last refit. It was 4% low on average and 11% low at worst, in the only glass with Ta, and a change between two glasses was off by 3.7% (root mean square). Only one glass had Ti, and every one with nitrogen also had Mg, Sr, Sc, Y or La. The number density is the same quantity over the known mean mass, so it has the same errors. No deposited film was compared, and nor was any gap, formation energy or coordination number.", "properties": {"density": {"bar": "met", "least_change_taken_as_resolved": "8%"}, "number density": {"bar": "met", "least_change_taken_as_resolved": "8%"}}}, "density_g_per_cm3": {"mean": 3.013, "standard_error": 0.013}, "atoms_per_nm3": {"mean": 70.773, "standard_error": 0.295}, "mean_coordination": {"mean": 4.482, "standard_error": 0.01}, "formation_energy_ev_per_atom": {"mean": -2.849, "standard_error": 0.016}, "r2scan_gap_ev": {"mean": 3.868, "standard_error": 0.164}, "hse06_gap_ev": {"mean": 4.93, "standard_error": 0.205}, "each_glass_density_g_per_cm3": [2.963, 2.956, 2.94, 3.053, 2.979, 2.93, 2.994, 3.047, 3.045, 3.063, 3.031, 3.064, 3.05, 2.975, 3.089, 3.028], "neighbours": {"La": {"O": {"number": 6.348, "distance_angstrom": 2.592}, "N": {"number": 0.565, "distance_angstrom": 2.628}}, "Si": {"O": {"number": 3.426, "distance_angstrom": 1.634}, "N": {"number": 0.579, "distance_angstrom": 1.719}}, "Y": {"O": {"number": 5.544, "distance_angstrom": 2.358}, "N": {"number": 0.527, "distance_angstrom": 2.455}}}, "small_cells": {"asked": 6, "relaxed": 6, "with_hse06": 6, "whose_relaxation_ended_early": 0, "with_crystalline_order": 0}, "run_times": ["a learned potential's quench at 7 K/ps in LAMMPS, 4 melts to a run, 4 runs (401 atoms): 2,496 to 4,057 s each on 4 vCPUs (AMD EPYC).", "a learned potential's quench of 6 small cells in LAMMPS (79 atoms): 241 s on 4 vCPUs (AMD EPYC).", "r²SCAN relaxation, 6 runs (79 to 81 atoms): 33 to 131 s each on 16 vCPUs (Intel Xeon).", "r²SCAN single point, 6 runs (79 to 81 atoms): 10 to 20 s each on 16 vCPUs (Intel Xeon).", "HSE06 single point, 6 runs (79 to 81 atoms): 23 to 44 s each on 16 vCPUs (Intel Xeon)."]}